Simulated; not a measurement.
{"formula": "K4CdPu3O12", "space_group": "Im-3m", "property": "refractive index and optical absorption", "method": {"name": "r²SCAN by independent particles, moved to HSE06's gap, without excitons, local fields, phonons or spin–orbit coupling", "program": "dft", "known_error": "In our test on PbTe, whose gap spin–orbit coupling nearly closes, this method falsely made it a solar cell of 28% efficiency."}, "notes": ["Spin–orbit coupling, which is left out, splits a partly filled f shell, and may change the gap and this spectrum markedly.", "The onsets share the error of HSE06's gap. We have no test on such magnets, and in our tests on four magnetic dioxides of actinides HSE06 missed the measured gap by 0.3 eV on average.", "Coordinates of k are in the reciprocal axes of the conventional cell.", "The remaining notes are on the crystal's structure and ground state.", "A partly filled 5f shell has several states in r²SCAN, and a calculation can end in one that is up to 0.1 eV per atom above the lowest, with another gap and another ranking of the magnetic orders.", "r²SCAN puts the filled 5f levels of plutonium too high and the empty ones too low, so the real gap may be much wider than r²SCAN's, as it was by 1.5 to 2 eV in our tests of three dioxides.", "The ground state's two gaps alone don't show whether spin–orbit coupling has inverted the bands.", "With spin–orbit coupling a gap in r²SCAN is usually too narrow, unless the bands are inverted, so it needn't be nearer the real one than the gap without.", "r²SCAN can choose the wrong magnetic order, or give one to a crystal that really has none."], "caution": "Some of these results are doubtful; see the notes after them.", "values": {"refractive_index_at_long_wavelengths": 2.31, "electronic_permittivity": 5.36, "refractive_index_at_589_nm": 2.93, "abbe_number": null, "onset_of_direct_absorption_at_1_per_μm_eV": 2.22, "onset_above_band_gap_eV": 0.14, "onset_of_direct_absorption_at_10_per_μm_eV": 2.24, "direct_absorption_at_589_nm_per_μm": 0, "efficiency_of_an_ideal_solar_cell_0.5_μm_thick_by_direct_absorption_percent": 16.2}, "structure": {"cell": {"a": 8.471}, "sites": [["K", "8c", 0.25, 0.25, 0.25], ["Cd", "2a", 0, 0, 0], ["Pu", "6b", 0, 0.5, 0.5], ["O", "12d", 0.25, 0, 0.5], ["O", "12e", 0.2728, 0, 0]], "relaxed_in": "r²SCAN", "starting_structure": "a calculated one from the Alexandria database"}, "ground_state": {"method": "r²SCAN", "program": "dft", "energy_above_hull_meV_per_atom": 9, "magnetic_order": "ferromagnetic"}, "notes_on_the_results": {"notes": ["Spin–orbit coupling takes much of r²SCAN's gap, so this spectrum, which lacks it, may be far from the real one.", "Every transition is moved up by 1.63 eV, which makes the least direct gap 2.22 eV, as in HSE06. The band gap in HSE06 is 2.08 eV, and without phonons nothing is absorbed between the two. The calculated cell is nearly 4 copies of a smaller one, whose bands it folds together, so the least direct gap here may be an indirect gap of that smaller cell.", "The transition across r²SCAN's least direct gap, at a point near k = (0.5, 0.5, 0.27) in this cell's folded zone, is weak: its Kane energy 2|p|²/m is 0.09 eV, as a mean over polarisations. The first transition at that point whose mean Kane energy is 1 eV or more lies 3.00 eV higher. But absorption is strong just above that gap, so the transition across the least direct gap doesn't describe the edge.", "Up to 9 eV, the mean ε₂, smoothed by 0.1 eV, has peaks of 6.9 at 2.4 eV, 2.3 at 4.0 eV, 3.8 at 5.3 eV and 5.9 at 7.1 eV.", "The index doesn't rise from 656 nm to 486, where it is 2.65 and 2.33, so it has no Abbe number.", "Sunlight (AM1.5G) offers 12.8 mA/cm² above the band gap of 2.08 eV, of which a film 500 nm thick on a mirror, with no reflection at its front, absorbs 9.9 by direct transitions. With only the radiative loss of a perfect absorber with that gap, a film's efficiency would be 16.2%. That is as uncertain as the absorption near the edge.", "The shift exceeds the gap that it corrects, so the strength of the absorption near the edge is uncertain. Where that absorption is strong, the index is uncertain too, even at long wavelengths. In a magnet one shift for all transitions is crude, and those within an ion's own shell, which colour many such crystals, are missing. With Pu, spin–orbit coupling could lower the edge by anything from almost nothing to about 1.2 eV, and no value from this spectrum is corrected for that. If p, d or f levels of Pu form a band edge, spin–orbit coupling mixes them, which can brighten a weak or forbidden transition, though not one that parity forbids. r²SCAN misplaces the f levels of Pu, so the transitions from or to them are unreliable.", "The remaining notes are on the crystal's structure and ground state.", "The ground state's moments on plutonium are the spins alone, without the orbital moments that spin–orbit coupling brings. The real moments on plutonium, and their order, may be quite different, or they may vanish."]}, "run_times": {"this_property": ["HSE06 single point with band energies, 2 runs (20 atoms, 3×3×3 k-mesh, bands at 4 k-points, spin-polarised): 88 s to 2.6 min each on 16 vCPUs.", "PBEsol+U single point, 2 runs (20 atoms, 2×2×2 k-mesh, spin-polarised): 10 to 13 s each on 4 vCPUs (Intel Xeon).", "PBEsol+U search for the lowest filling of the orbitals (20 atoms, 2×2×2 k-mesh, spin-polarised, light settings): 3.1 min on 4 vCPUs (Intel Xeon).", "r²SCAN single point with independent-particle optics, 2 runs (20 atoms, 256 k-points, spin-polarised): 25 s (1 k-point for the optics, 63 empty bands) and 6.3 min (100 empty bands, k·p interpolation between the k-points) on 16 vCPUs (Intel Xeon).", "Together these used 3.1 vCPU-hours."]}}